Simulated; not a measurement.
{"formula": "K4MnMo3O12", "space_group": "P-1", "property": "magnetic ground state among collinear orders", "method": {"name": "r²SCAN+U (U = 1.7 eV on Mn and 2.7 eV on Mo)", "program": "dft", "known_error": "On oxides and halides with a U in our tests, it told rightly whether a magnet has a net moment or is an antiferromagnet in 158 of 184, missed measured ordered moments by 0.3 μB on average, and gave an order to 10 of 11 that really have none. Its competing phases and elements may have used any of our builds. Put on one zero, their energies agreed within 0.13 meV per atom in nine of ten, but about one magnetic run in fifty ended in another state."}, "notes": ["The moments are spins alone, and a site's is that within a sphere whose radius is about 0.4 of its atom's shortest bond.", "In our tests on oxides of divalent Mn or Ni, the gap in r²SCAN with a U was mostly too narrow, by up to 1.8 eV."], "caution": "Some of these results are doubtful; see the notes after them.", "structure": {"cell": {"a": 7.748, "b": 9.913, "c": 10.065, "alpha": 92.92, "beta": 106.54, "gamma": 105.44}, "sites": [["K", "1a", 0, 0, 0], ["K", "1d", 0.5, 0, 0], ["K", "2i", 0.1445, 0.5663, 0.8838], ["K", "2i", 0.2474, 0.5261, 0.4732], ["K", "2i", 0.2761, 0.2371, 0.7766], ["Mn", "2i", 0.3476, 0.1214, 0.4504], ["Mo", "2i", 0.1189, 0.8487, 0.6112], ["Mo", "2i", 0.2571, 0.8084, 0.2479], ["Mo", "2i", 0.3804, 0.3608, 0.1869], ["O", "2i", 0.0531, 0.6912, 0.2658], ["O", "2i", 0.1074, 0.1482, 0.4967], ["O", "2i", 0.104, 0.6713, 0.6311], ["O", "2i", 0.1757, 0.9461, 0.7767], ["O", "2i", 0.201, 0.4413, 0.1327], ["O", "2i", 0.2483, 0.9867, 0.2651], ["O", "2i", 0.2643, 0.7824, 0.0767], ["O", "2i", 0.3031, 0.9175, 0.5361], ["O", "2i", 0.3436, 0.2175, 0.0593], ["O", "2i", 0.387, 0.3084, 0.3568], ["O", "2i", 0.4032, 0.5117, 0.7904], ["O", "2i", 0.4623, 0.7739, 0.3599]], "relaxed_in": "r²SCAN+U (U = 1.7 eV on Mn and 2.7 eV on Mo)", "starting_structure": "a calculated one from the Materials Project"}, "values": {"magnetic_order": "antiferromagnetic", "kind_of_order_is_decided_in_this_method": true, "net_moment_μB_per_formula_unit": 0.0, "site_moments_μB": {"Mn": [4.1, -4.1]}, "list_of_orders": [{"order": "the ground state's order (spins opposed in all of the Mn–Mn pairs at 3.78 Å, all at 5.68 Å, all at 7.17 Å and all at 8.95 Å)", "energy_meV_per_magnetic_atom": -5.2}, {"order": "spins opposed in all of the Mn–Mn pairs at 3.78 Å, all at 5.68 Å, none at 7.17 Å and all at 8.95 Å", "energy_meV_per_magnetic_atom": -5.2}, {"order": "spins opposed in all of the Mn–Mn pairs at 3.78 Å, all at 5.68 Å, none at 7.17 Å and none at 8.95 Å", "energy_meV_per_magnetic_atom": -5.2}, {"order": "spins opposed in all of the Mn–Mn pairs at 3.78 Å, all at 5.68 Å, all at 7.17 Å and none at 8.95 Å", "energy_meV_per_magnetic_atom": -5.2}, {"order": "parallel spins", "energy_meV_per_magnetic_atom": 0}]}, "ground_state": {"method": "r²SCAN+U", "program": "dft", "energy_above_hull_meV_per_atom": 0}, "notes_on_the_results": {"notes": ["By their coarse meshes of k-points, the list's energies can be several meV off.", "Spins are opposed in all of the Mn–Mn pairs at 3.78 Å. The spins form alternating (1 −1 0) layers, 3.0 to 3.7 Å apart.", "This is the lowest state found from 16 collinear starts. The list's distances and energies, per Mn, are from rougher runs with fewer k-points, on the structure relaxed from parallel spins. With the full k-points, and relaxed only where that promised a gain, this state lies 5.2 meV per Mn below parallel spins. Relaxing this order promised next to no gain, so its structure is the one to which the parallel start relaxed. The list leaves out further states, from −4.7 up."]}}